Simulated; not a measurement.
{"formula": "FeGe", "space_group": "P2_13", "property": "formation and cohesive energy", "units": {"formation energy": "eV per atom", "cohesive energy": "eV per atom"}, "notes": ["The measured volume is a single paper's, mostly at room temperature, and other papers' can differ from it by 1 or 2%.", "These energies are for 0 K, without zero-point motion, and without spin–orbit coupling unless their method names it.", "The starting structure is a measured one from the Crystallography Open Database, with 8 atoms in the primitive cell.", "Each ground state has the lowest of a few collinear magnetic orders, which needn't be the real crystal's.", "A method without structure_from relaxed the crystal itself. Its time sums all of its runs on this crystal, with any search of magnetic orders. A method with structure_from starts from that ground state, whose runs its time leaves out, and so does one with relaxed_again_from, which then relaxes the crystal by its own method. Runs on elements and free atoms, which many crystals share, are mostly left out too. Machines differ, so like runs' times can differ severalfold. K-points are counted before symmetry."], "calculated": {"the local density approximation": [{"method": "LDA", "program": "our DFT code", "notes": ["Its PAW files were made for PBE, and in tests two programs' LDA formation energies typically differed by 0.01 eV per atom, and by 0.02 in oxides."], "values": {"formation energy": -0.165}, "volume_above_measured_percent": -9.4, "magnetic_order": "none", "vCPU_hours": 1.1, "longest_run": "Our DFT code, LDA single point (8 atoms, 432 k-points, spin-polarised, light settings): 70 s on 4 vCPUs (AMD EPYC)"}], "GGAs": [{"method": "AM05", "program": "VASP 6.6.1", "values": {"formation energy": -0.199}, "volume_above_measured_percent": -6.4, "magnetic_order": "ferromagnetic", "notes_on_the_results": {"notes": ["Its formation energy is from hcp Fe (space group P6_3/mmc, antiferromagnetic in AM05, unlike the real metal; AM05 puts this form 46 meV per atom lower than bcc Fe) and Ge (space group Fd-3m)."]}}, {"method": "BLYP", "program": "our DFT code", "values": {"formation energy": 0.138}, "volume_above_measured_percent": 5.4, "magnetic_order": "ferromagnetic, undecided", "vCPU_hours": 2.3, "longest_run": "Our DFT code, BLYP single point (16 atoms, 216 k-points, spin-polarised, light settings): 2.1 min on 16 vCPUs (AMD EPYC)"}, {"method": "PBE", "program": "our DFT code", "values": {"formation energy": -0.089}, "volume_above_measured_percent": -1.6, "magnetic_order": "ferromagnetic", "vCPU_hours": 2.9, "longest_run": "Our DFT code, PBE single point (16 atoms, 216 k-points, spin-polarised, light settings): 4.7 min on 16 vCPUs (Intel Xeon)"}, {"method": "PBEsol", "program": "our DFT code", "values": {"formation energy": -0.182}, "volume_above_measured_percent": -5.8, "magnetic_order": "ferromagnetic", "vCPU_hours": 4.0, "longest_run": "Our DFT code, PBEsol single point (16 atoms, 216 k-points, spin-polarised, light settings): 2.9 min on 16 vCPUs (Intel Xeon)", "notes_on_the_results": {"notes": ["Its formation energy is from hcp Fe (space group P6_3/mmc, antiferromagnetic in PBEsol, unlike the real metal; PBEsol puts this form 37 meV per atom lower than bcc Fe) and Ge (space group Fd-3m)."]}}, {"method": "revPBE", "program": "our DFT code", "values": {"formation energy": -0.05}, "volume_above_measured_percent": 0.2, "magnetic_order": "ferromagnetic", "vCPU_hours": 3.8, "longest_run": "Our DFT code, revPBE single point (16 atoms, 216 k-points, spin-polarised, light settings): 3.5 min on 16 vCPUs (AMD EPYC)"}, {"method": "RPBE", "program": "our DFT code", "values": {"formation energy": -0.035}, "volume_above_measured_percent": 0.9, "magnetic_order": "ferromagnetic", "vCPU_hours": 3.5, "longest_run": "Our DFT code, RPBE single point (16 atoms, 216 k-points, spin-polarised, light settings): 3.2 min on 16 vCPUs (Intel Xeon)"}], "GGAs with dispersion forces": [{"method": "BEEF-vdW", "program": "VASP 6.6.1", "values": {"formation energy": -0.008}, "volume_above_measured_percent": -0.2, "magnetic_order": "ferromagnetic"}, {"method": "optB88-vdW", "program": "VASP 6.6.1", "values": {"formation energy": -0.039}, "volume_above_measured_percent": -1.4, "magnetic_order": "ferromagnetic"}, {"method": "PBE+D3", "program": "our DFT code", "values": {"formation energy": -0.189}, "volume_above_measured_percent": -4.8, "magnetic_order": "ferromagnetic", "vCPU_hours": 1.5, "longest_run": "Our DFT code, PBE+D3 single point (16 atoms, 6×6×6 k-mesh, spin-polarised, light settings): 66 s on 4 vCPUs (AMD EPYC)"}, {"method": "rev-vdW-DF2", "program": "VASP 6.6.1", "values": {"formation energy": -0.102}, "volume_above_measured_percent": -3.4, "magnetic_order": "ferromagnetic"}, {"method": "revPBE+D3", "program": "our DFT code", "values": {"formation energy": -0.244}, "volume_above_measured_percent": -6.1, "magnetic_order": "ferromagnetic", "vCPU_hours": 2.5, "longest_run": "Our DFT code, revPBE+D3 single point (16 atoms, 216 k-points, spin-polarised, light settings): 2.1 min on 16 vCPUs (AMD EPYC)"}, {"method": "rVV10", "program": "VASP 6.6.1", "values": {"formation energy": 0.0}, "volume_above_measured_percent": 0.6, "magnetic_order": "ferromagnetic"}, {"method": "vdW-DF-cx", "program": "VASP 6.6.1", "values": {"formation energy": -0.166}, "volume_above_measured_percent": -5.2, "magnetic_order": "ferromagnetic"}, {"method": "vdW-DF2", "program": "VASP 6.6.1", "values": {"formation energy": 0.212}, "volume_above_measured_percent": 11.3, "magnetic_order": "antiferromagnetic, undecided", "notes_on_the_results": {"notes": ["Its relaxed structure has space group P2_1."]}}, {"method": "vdW-DF3-opt2", "program": "VASP 6.6.1", "values": {"formation energy": -0.109}, "volume_above_measured_percent": -3.8, "magnetic_order": "ferromagnetic"}], "meta-GGAs": [{"method": "LAK", "program": "VASP 6.6.1", "values": {"formation energy": 0.272}, "volume_above_measured_percent": 10.6, "magnetic_order": "antiferromagnetic"}, {"method": "MS2", "program": "VASP 6.6.1", "values": {"formation energy": -0.144}, "volume_above_measured_percent": -5.8, "magnetic_order": "antiferromagnetic"}, {"method": "OFR2", "program": "VASP 6.6.1", "notes": ["In our tests this functional took one or more elements, which it isn't run on, to energies that seem too low by over 0.1 eV per atom. A compound could do the same."], "values": {"formation energy": -0.028}, "volume_above_measured_percent": -5.2, "magnetic_order": "ferromagnetic"}, {"method": "revTPSS", "program": "VASP 6.6.1", "notes": ["In our tests this functional took one or more elements, which it isn't run on, to energies that seem too low by over 0.1 eV per atom. A compound could do the same."], "values": {"formation energy": -0.192}, "volume_above_measured_percent": -6.0, "magnetic_order": "ferromagnetic"}, {"method": "r²SCAN", "program": "our DFT code", "values": {"formation energy": 0.113, "cohesive energy": 4.16}, "volume_above_measured_percent": 2.2, "magnetic_order": "antiferromagnetic", "vCPU_hours": 3.4, "longest_run": "Our DFT code, r²SCAN relaxation (16 atoms, 180 k-points, spin-polarised, 8 steps): 70 s on 16 vCPUs (AMD EPYC)"}, {"method": "r²SCAN", "program": "VASP 6.6.1", "values": {"formation energy": 0.112, "cohesive energy": 4.15}, "volume_above_measured_percent": 2.2, "magnetic_order": "antiferromagnetic"}, {"method": "r²SCAN+D3", "program": "our DFT code", "values": {"formation energy": 0.072}, "volume_above_measured_percent": -2.3, "magnetic_order": "antiferromagnetic", "vCPU_hours": 3.7, "longest_run": "Our DFT code, r²SCAN+D3 single point with band energies (16 atoms, 432 k-points, bands at 304 k-points, spin-polarised): 3.7 min on 16 vCPUs (AMD EPYC)"}, {"method": "r²SCAN+D4", "program": "our DFT code", "values": {"formation energy": 0.085}, "volume_above_measured_percent": -1.6, "magnetic_order": "antiferromagnetic, undecided", "vCPU_hours": 4.6, "longest_run": "Our DFT code, r²SCAN+D4 single point with band energies (16 atoms, 432 k-points, bands at 304 k-points, spin-polarised): 5.2 min on 16 vCPUs (AMD EPYC)"}, {"method": "r²SCAN+rVV10", "program": "our DFT code", "values": {"formation energy": 0.081, "cohesive energy": 4.41}, "volume_above_measured_percent": -1.7, "magnetic_order": "antiferromagnetic, undecided", "vCPU_hours": 4.1, "longest_run": "Our DFT code, r²SCAN+rVV10 single point with band energies (16 atoms, 432 k-points, bands at 304 k-points, spin-polarised): 3.1 min on 16 vCPUs (AMD EPYC)"}], "hybrid functionals": [{"method": "B3LYP", "program": "our DFT code", "values": {"formation energy": 0.262}, "volume_above_measured_percent": 12.9, "magnetic_order": "antiferromagnetic, undecided", "vCPU_hours": 21, "longest_run": "Our DFT code, B3LYP relaxation (8 atoms, 108 k-points, spin-polarised, 5 steps): 17 min on 16 vCPUs (AMD EPYC)"}, {"method": "HSE06", "program": "our DFT code", "values": {"formation energy": 0.118}, "volume_above_measured_percent": 8.3, "magnetic_order": "antiferromagnetic, undecided", "vCPU_hours": 11, "longest_run": "Our DFT code, HSE06 relaxation (8 atoms, 108 k-points, spin-polarised, 7 steps): 15 min on 16 vCPUs (AMD EPYC)"}, {"method": "HSE06+D3", "program": "our DFT code", "values": {"formation energy": 0.049}, "volume_above_measured_percent": 2.1, "magnetic_order": "ferromagnetic, undecided", "vCPU_hours": 46, "longest_run": "Our DFT code, HSE06+D3 relaxation (16 atoms, 64 k-points, spin-polarised, 7 steps): 55 min on 32 vCPUs (Intel Xeon)"}, {"method": "HSEsol", "program": "our DFT code", "values": {"formation energy": 0.088}, "volume_above_measured_percent": 3.6, "magnetic_order": "antiferromagnetic, undecided", "vCPU_hours": 10, "longest_run": "Our DFT code, HSEsol relaxation (8 atoms, 108 k-points, spin-polarised, 5 steps): 9.8 min on 16 vCPUs (AMD EPYC)"}, {"method": "PBE0", "program": "our DFT code", "values": {"formation energy": 0.119}, "volume_above_measured_percent": 7.6, "magnetic_order": "antiferromagnetic", "vCPU_hours": 13, "longest_run": "Our DFT code, PBE0 relaxation (8 atoms, 108 k-points, spin-polarised, 5 steps): 12 min on 16 vCPUs (AMD EPYC)"}, {"method": "r²SCAN0", "program": "our DFT code", "values": {"formation energy": 0.186}, "volume_above_measured_percent": 9.1, "magnetic_order": "antiferromagnetic", "vCPU_hours": 16, "longest_run": "Our DFT code, r²SCAN0 relaxation (8 atoms, 108 k-points, spin-polarised, 10 steps): 25 min on 16 vCPUs (AMD EPYC)"}, {"method": "r²SCANh", "program": "our DFT code", "values": {"formation energy": 0.163}, "volume_above_measured_percent": 5.5, "magnetic_order": "antiferromagnetic, undecided", "vCPU_hours": 11, "longest_run": "Our DFT code, r²SCANh relaxation (8 atoms, 108 k-points, spin-polarised, 5 steps): 11 min on 16 vCPUs (AMD EPYC)"}]}, "without_a_value": [{"methods": ["SCAN in VASP"], "why": "Our set-up doesn't run it."}, {"methods": ["optB86b-vdW in VASP"], "why": "It ran, and gave no value of this that we count. Its report says: Elemental Fe couldn't be calculated in optB86b-vdW, so there is no formation energy."}, {"methods": ["PBE+U in our DFT code"], "why": "Our set-up doesn't run it: PBE+U's Hubbard U and elements' energies were fitted to oxides, and don't hold in an alloy."}], "notes_on_the_results": {"notes_on_several_methods": [{"methods": ["LAK", "B3LYP", "HSE06", "HSEsol", "PBE0", "r²SCAN0", "r²SCANh"], "note": "Its relaxed structure has space group P2_12_12_1."}]}}